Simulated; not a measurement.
{"formula": "LaYCu4", "space_group": "Immm", "property": "relaxed structure and formation energy", "method": {"name": "r²SCAN", "program": "dft", "known_error": "On alloys and other crystals with few anions or none in our tests, it missed measured formation enthalpies by 0.05 eV per atom and volumes by 1.5% on average. Its competing phases and elements may have used any of our builds. Put on one zero, their energies agreed within 0.13 meV per atom in nine of ten, but about one magnetic run in fifty ended in another state."}, "notes": ["A learned potential took the relaxation's first steps, and DFT finished it. No distortion of lower symmetry was looked for, except any that an order of spins or orbitals brings, so the crystal may be unstable against one.", "The hull is built from a list of measured and predicted phases of these elements, in the same method. Most of those were relaxed by a learned potential and then loosely by DFT, which in a few left the potential's cell as it was.", "In our tests the cohesive energies of 22 transition metals missed by 0.4 eV per atom on average, and a compound carries its elements' errors in proportion.", "The states at the Fermi level are averaged over about 0.1 eV.", "The formation energy is relative to double hcp La, hcp Y (ferromagnetic in r²SCAN, unlike the real metal; the moments lower that metal by about 40 meV per Y atom) and fcc Cu."], "structure": {"cell": {"a": 4.225, "b": 7.368, "c": 7.471}, "sites": [["La", "2a", 0, 0, 0], ["Y", "2c", 0.5, 0.5, 0], ["Cu", "8l", 0, 0.3337, 0.2423]], "relaxed_in": "r²SCAN", "before_relaxation": {"source": "a calculated one from the Alexandria database", "space_group": "Immm", "cell": {"a": 4.302, "b": 7.416, "c": 7.417}, "sites": [["La", "2a", 0, 0, 0], ["Y", "2c", 0.5, 0.5, 0], ["Cu", "8l", 0, 0.3332, 0.2408]]}}, "values": {"formation_energy_eV_per_atom": -0.209, "energy_above_hull_meV_per_atom": 11, "cohesive_energy_eV_per_atom": 4.15, "band_gap_eV": 0.0, "states_at_fermi_level_per_eV_per_atom": 0.54, "unenhanced_sommerfeld_coefficient_mJ_per_K2_per_mol_of_atoms": 1.26, "density_g_per_cm3": 6.88, "volume_Å3_per_atom": 19.38, "magnetic_order": "none", "dimensions_of_bonding": 3, "is_polar": false, "nearest_neighbours_Å": {"Cu–Cu": 2.45, "Y–Cu": 3.04, "La–Cu": 3.05}, "neighbours": {"La": "12 Cu (4 at 3.05 and 8 at 3.11 Å) and 2 Y at 3.74 Å", "Y": "12 Cu (8 at 3.04 and 4 at 3.12 Å) and 2 La at 3.74 Å", "Cu": "3 Cu at 2.45 Å, 3 Y (2 at 3.04 and 1 at 3.12 Å) and 3 La (1 at 3.05 and 2 at 3.11 Å)"}, "lowest_mixture_of_other_formulas": [{"formula": "LaCu2", "space_group": "P6/mmm", "share_of_atoms": 0.5, "formation_energy_eV_per_atom": -0.195, "structure_is_from": "the Materials Project"}, {"formula": "YCu2", "space_group": "Imma", "share_of_atoms": 0.5, "formation_energy_eV_per_atom": -0.244, "structure_is_from": "the Materials Project"}], "energy_above_that_mixture_meV_per_atom": 11}, "notes_on_the_results": {"notes": ["No other structure of this formula was found to lie lower.", "No lower state came from starting with parallel spins."]}, "run_times": {"relaxation_and_ground_state": ["The learned potential PET-MAD, first guess at the structure, which DFT may not use (6 atoms): 16 s on 4 vCPUs (AMD EPYC).", "r²SCAN single point, 5 runs (6 atoms): from 6 s (96 k-points, spin-polarised) to 21 s (768 k-points) on 4 vCPUs (AMD EPYC), summing to 59 s.", "r²SCAN relaxation (6 atoms, 320 k-points, 5 steps): 26 s on 4 vCPUs (Intel Xeon).", "r²SCAN single point with band energies (6 atoms, 384 k-points, bands at 317 k-points): 11 s on 16 vCPUs (AMD EPYC).", "Together these used 9.7 vCPU-minutes."]}}